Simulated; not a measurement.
{"formula": "PbHClF2", "space_group": "P2_1/m", "property": "effective masses", "method": {"name": "r²SCAN without spin–orbit coupling or phonons, as the bare bands' conductivity masses, averaged over each edge's carriers at 300 K", "program": "The DFT code and BoltzTraP2 26.3.1", "known_error": "Without spin–orbit coupling, masses in compounds of Tl, Pb, Bi, Po or At can be far off, and in our tests on two lead chalcogenides were about four times the measured ones or more."}, "notes": ["A carrier's mass is the harmonic mean over directions.", "The distance to the next band is the least at one k-point, among the states within 0.1 eV of the edge.", "Spin–orbit coupling on its heavy atoms can change the masses markedly.", "Coordinates of k are in the reciprocal axes of the conventional cell.", "The remaining notes are on the crystal's structure and ground state.", "Without spin–orbit coupling, the gap in r²SCAN of a halide of Tl or Pb is typically about 10% too narrow.", "With spin–orbit coupling a gap in r²SCAN is usually too narrow, so it needn't be nearer the real one than the gap without."], "values": {"electron_mass_mₑ": 0.61, "electron_masses_by_direction_mₑ": {"along b": 0.52, "at 8° from c": 0.57, "at 8° from the normal to the bc plane": 0.8}, "electron_density_of_states_mass_mₑ": 0.6, "effective_density_of_conduction_states_at_300_K_per_cm3": 1.2e+19, "conduction_bottom_at": "zone-boundary point k = (0, 0, 0.5)", "distance_to_the_next_conduction_band_eV": 0.83, "hole_mass_mₑ": 2.6, "hole_masses_by_direction_mₑ": {"along a": 1.1, "along b": 5.6, "normal to the ab plane": 19}, "hole_density_of_states_mass_mₑ": 13, "effective_density_of_valence_states_at_300_K_per_cm3": 1.1e+21, "valence_top_at": "zone-boundary point k = (0, 0, 0.5)", "distance_to_the_next_valence_band_eV": 0.0}, "structure": {"cell": {"a": 5.249, "b": 4.203, "c": 7.212, "beta": 102.99}, "sites": [["Pb", "2e", 0.1592, 0.25, 0.25], ["H", "2e", 0.3765, 0.25, 0.8732], ["Cl", "2e", 0.7312, 0.25, 0.4429], ["F", "2e", 0.1158, 0.25, 0.8836], ["F", "2e", 0.5688, 0.25, 0.8779]], "relaxed_in": "r²SCAN", "starting_structure": "a calculated one from the Alexandria database"}, "ground_state": {"method": "r²SCAN", "program": "dft", "energy_above_hull_meV_per_atom": 0, "magnetic_order": "none"}, "run_times": {"this_property": ["r²SCAN single point with band energies, 2 runs (10 atoms, 60 k-points): 9 s (bands at 102 k-points) and 11 s (bands at 1 k-point) on 4 vCPUs (Intel Xeon).", "r²SCAN single point with band energies, 4 runs (10 atoms, 60 k-points): from 6 s (bands at 276 k-points) to 12 s (bands at 320 k-points) on 16 vCPUs, summing to 32 s.", "BoltzTraP2, band interpolation and Boltzmann transport (10 atoms, 5 bands, 612 irreducible k-points): 8 s on 4 vCPUs (Intel Xeon).", "Together these used 10 vCPU-minutes."]}}